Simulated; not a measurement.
{"formula": "Si2SeS3", "space_group": "Cm", "property": "refractive index and optical absorption", "method": {"name": "r²SCAN+rVV10 by independent particles, moved to HSE06's gap, without excitons, local fields, phonons or spin–orbit coupling", "program": "dft", "known_error": "In our tests on 54 crystals with direct gaps over 1.2 eV, it missed the refractive index measured below the gap by 3% on average, while Abbe numbers were about a quarter too high, and absorption near the edge was often only half the measured."}, "notes": ["Local fields would lower the index and the absorption most for light polarised perpendicular to its chains.", "The onsets share the error of HSE06's gap. In our tests on 150 semiconductors to which it gave 1 to 4 eV, HSE06 missed the measured gap by 0.3 eV on average, and was up to about 1 eV too narrow in ionic ones.", "Coordinates of k are in the reciprocal axes of the conventional cell.", "The remaining notes are on the crystal's structure and ground state.", "The gap in r²SCAN+rVV10 is typically 20 to 30% too narrow, by our tests."], "structure": {"cell": {"a": 11.173, "b": 5.597, "c": 5.618, "beta": 119.97}, "sites": [["Si", "4b", 0, 0.2472, 0], ["Se", "2a", 0.3722, 0, 0.6461], ["S", "2a", 0.1181, 0, 0.9115], ["S", "2a", 0.6164, 0, 0.3186], ["S", "2a", 0.8865, 0, 0.1012]], "relaxed_in": "r²SCAN+rVV10", "starting_structure": "a calculated one from the Open Quantum Materials Database"}, "values": {"refractive_index_at_long_wavelengths": 2.12, "electronic_permittivity": 4.5, "refractive_index_at_589_nm": 2.19, "refractive_index_at_589_nm_by_polarisation": {"at 17° from a": 2.07, "at 47° from c": 2.15, "along b": 2.33}, "birefringence_at_long_wavelengths": 0.236, "birefringence_at_589_nm": 0.259, "abbe_number": 24, "onset_of_direct_absorption_at_1_per_μm_eV": 4.18, "onset_above_band_gap_eV": 0.69, "onset_of_direct_absorption_at_10_per_μm_eV": 4.88, "direct_absorption_at_589_nm_per_μm": 0, "efficiency_of_an_ideal_solar_cell_0.5_μm_thick_by_direct_absorption_percent": 0.0}, "ground_state": {"method": "r²SCAN+rVV10", "program": "dft", "energy_above_hull_meV_per_atom": 13, "magnetic_order": "none"}, "notes_on_the_results": {"notes": ["Every transition is moved up by 0.72 eV, which makes the least direct gap 3.80 eV, as in HSE06. The band gap in HSE06 is 3.49 eV, and without phonons nothing is absorbed between the two.", "The transition across r²SCAN+rVV10's least direct gap, at the zone-boundary point k = (1, 0, 0), is weak: its Kane energy 2|p|²/m is 0.01 eV, as a mean over polarisations. The first transition at that point whose mean Kane energy is 1 eV or more lies 1.20 eV higher.", "Direct absorption that is under 1 per μm, but can still matter in a thick piece, begins at the least direct gap of 3.80 eV.", "Some polarisation reaches 1 per μm at 4.07 eV, and at 4.32 eV all of them do, a spread of 0.25 eV.", "Up to 11 eV, the mean ε₂, smoothed, has peaks of 7.8 at 6.6 eV and 9.9 at 7.9 eV."]}, "run_times": {"this_property": ["HSE06 single point with band energies (6 atoms, 4×4×4 k-mesh, bands at 2 k-points): 31 s on 16 vCPUs (AMD EPYC).", "r²SCAN+rVV10 single point with independent-particle optics, 2 runs (6 atoms, 120 k-points): 12 s (1 k-point for the optics, 13 empty bands) and 96 s (29 empty bands) on 4 vCPUs (AMD EPYC).", "Together these used 15 vCPU-minutes."]}}